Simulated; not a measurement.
{"formula": "CuMg2V2O8", "space_group": "P2_1/c", "property": "magnetic ground state among collinear orders", "method": {"name": "r²SCAN", "program": "dft", "known_error": "On insulators without a U in our tests, it told rightly whether a magnet has a net moment or is an antiferromagnet in 124 of 135, missed measured ordered moments by 0.4 μB on average, and gave an order to 9 of 22 that really have none. Its competing phases and elements may have used one too. Put on one zero, their energies agreed within 0.13 meV per atom in nine of ten, but about one magnetic run in fifty ended in another state."}, "notes": ["The moments are spins alone, and a site's is that within a sphere whose radius is about 0.4 of its atom's shortest bond.", "A label such as O1 counts that element's sites, in the structure's order."], "caution": "Some of these results are doubtful; see the notes after them.", "structure": {"cell": {"a": 6.388, "b": 8.12, "c": 6.162, "beta": 115.99}, "sites": [["Cu", "2a", 0, 0, 0], ["Mg", "4e", 0.2709, 0.2492, 0.3836], ["V", "4e", 0.2425, 0.6248, 0.1375], ["O", "4e", 0.0059, 0.2385, 0.0019], ["O", "4e", 0.225, 0.5025, 0.3571], ["O", "4e", 0.2461, 0.5029, 0.923], ["O", "4e", 0.4999, 0.2295, 0.2402]], "relaxed_in": "r²SCAN", "starting_structure": "a calculated one from the Materials Project"}, "values": {"magnetic_order": "ferromagnetic", "kind_of_order_is_decided_in_this_method": false, "net_moment_μB_per_formula_unit": 1.0, "magnetisation_T": 0.081, "site_moments_μB": {"Cu": 0.67, "O1": 0.07, "O2": 0.05}, "list_of_orders": [{"order": "spins opposed in none of the Cu–Cu pairs at 5.10 Å, none at 6.16 Å and all at 6.39 Å", "energy_meV_per_magnetic_atom": 0.0}, {"order": "parallel spins", "energy_meV_per_magnetic_atom": 0}, {"order": "spins opposed in half of the Cu–Cu pairs at 5.10 Å, none at 6.16 Å and all at 6.39 Å", "energy_meV_per_magnetic_atom": 0.3}, {"order": "spins opposed in half of the Cu–Cu pairs at 5.10 Å, none at 6.16 Å and none at 6.39 Å", "energy_meV_per_magnetic_atom": 0.3}, {"order": "spins opposed in all of the Cu–Cu pairs at 5.10 Å, none at 6.16 Å and all at 6.39 Å", "energy_meV_per_magnetic_atom": 1.0}]}, "ground_state": {"method": "r²SCAN", "program": "dft", "energy_above_hull_meV_per_atom": 8}, "notes_on_the_results": {"notes": ["By their coarse meshes of k-points, the list's energies can be several meV off.", "The magnetic order is undecided, since the lowest states are too close to rank with confidence. One of them has opposed spins and no net moment, and the values are for another.", "This is the lowest state found from nine collinear starts. The list's distances and energies, per Cu, are from rougher runs with fewer k-points, on the structure relaxed from parallel spins. With the full k-points, and relaxed only where that promised a gain, the best other state lies within 0.1 meV per Cu of it. In the rougher runs, an opposed order at +0.3 meV per Cu has a gap in r²SCAN that is 0.10 eV wider than parallel spins'. The list leaves out further states, from +0.5 up.", "Without a U, the gap in r²SCAN of a compound with moments on an open d shell can be several times too narrow."]}}